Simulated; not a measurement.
{"formula": "Y4SnSb2", "space_group": "I-42d", "property": "Mössbauer parameters", "of": {"nucleus": "121Sb"}, "method": {"name": "r²SCAN+rVV10", "program": "dft", "known_error": "In our tests its isomer shifts missed 16 measured ones by 0.5 mm/s on average, and its quadrupole couplings missed 83 measured ones of various elements, three of them Sb's, by 10% in the median."}, "notes": ["The parameters are for atoms at rest. Velocities are for the γ ray of 37.13 keV. The coupling is eQVzz, for the ground level's tabulated quadrupole moment Q of −543 mb (Stone, IAEA, INDC(NDS)-0833, 2021).", "The hyperfine field rests on the calculated magnetic order, leaves out its orbital and dipolar parts, and isn't given as a value. At Sb in Pd₂MnSb it was 15% too large (Phys. Rev. C 13, OSTI 7362589).", "The isomer shift is against InSb, from the density at the nucleus by a straight line that is fitted to the measured shifts of 16 sites. In our tests that line put InSb itself at +0.47 mm/s, and not at zero. How well it ranks similar crystals hasn't been tested.", "Spin–orbit coupling is left out, which can move the gradients at and beside Sn and Sb. In our tests it moved some heavy elements' by next to nothing, and Bi's in Bi₂Se₃ by over half.", "The gradients are those of the magnetic state, whose order, uneven filling of the orbitals or slight distortion can give a site a gradient or an asymmetry that the structure's symmetry forbids."], "caution": "The crystal's structure or ground state is in some doubt; see the notes after the results.", "structure": {"cell": {"a": 9.203, "c": 9.229}, "sites": [["Y", "16e", 0.0713, 0.1789, 0.3025], ["Sn", "4a", 0, 0, 0], ["Sb", "8d", 0.3765, 0.25, 0.125]], "relaxed_in": "r²SCAN+rVV10", "starting_structure": "a guess, made by putting other elements into another crystal's structure, and relaxing or resizing it with learned potentials"}, "values": {"sites": {"Sb": {"isomer_shift_mm_per_s": 1.58, "quadrupole_coupling_mm_per_s": -3.73, "Vzz_1e21_V_per_m2": 8.5, "asymmetry": 0.1, "Vzz_axis": "at right angles to c", "contact_hyperfine_field_T": null}}}, "ground_state": {"method": "r²SCAN+rVV10", "program": "dft", "energy_above_hull_meV_per_atom": 45, "magnetic_order": "ferromagnetic"}, "notes_on_the_results": {"notes": ["At Sb the calculation gives a contact hyperfine field of −9.1 T, counted as positive along the crystal's net spin moment.", "By Löwdin's projections, Sb's valence shell holds 1.50 s and 3.91 p electrons, of which the p orbital along the axis of Vzz holds 1.27 electrons, and the two across it 1.32 each on average. These counts move charge from anions to cations, so they compare only between sites with like neighbours, and to about 0.03 electron. In our tests an imbalance of under 0.2 electron followed the gradient poorly. In a few test crystals an s electron was worth about −19 mm/s of shift, and a p electron +1.", "The remaining notes are on the crystal's structure and ground state.", "DFT often gives a metal weak moments that the real one lacks, so this one's may not be real."]}, "run_times": {"this_property": ["r²SCAN+rVV10 single point with electric field gradients, 2 runs (14 atoms, spin-polarised): 66 s (256 k-points) and 95 s (8×8×8 k-mesh) on 16 vCPUs (AMD EPYC).", "r²SCAN+rVV10 single point (14 atoms, 256 k-points, spin-polarised): 84 s on 16 vCPUs (AMD EPYC).", "Together these used 65 vCPU-minutes."]}}